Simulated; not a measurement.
{"material": "amorphous SiO₂/largely crystalline HfO₂ with an oxide layer of Hg, at 10.9×10¹⁴ cations/cm²", "family": "thinner and thicker dipole layers between amorphous silica and largely crystalline hafnia", "design": {"dopant": "Hg", "codopant": null, "share": 50, "cations": 12}, "added_cations_1e14_per_cm2": {"Hg": 10.88}, "method": "Learned potentials made this structure. NEP89 quenched the two films, and PET-MAD relaxed them, and then, with every mass set to 25 u, melted the middle of the stack at 5000 K, held it at 3200 K for 4.5 ps, cooled it to 1400 K in 9 ps and then to 100 K, and relaxed it. r²SCAN at 500 eV (PAW, Γ point, dipole correction) then relaxed it for up to 12 steps, towards 0.12 eV/Å. Atoms tagged 0 stayed where the potentials put them, and those tagged 2 moved as one body. The undoped stacks' and crystalline oxides' values were calculated beforehand in the DFT code, with the same PAW files. A threshold shift is the vacuum step of a blank, which is the same stack with a layer of HfO₂, less this stack's. The blank's layer has as many cations as this one. What HSE06 adds to the blank is taken from a blank with eight. No cell was tested for whether bonds still join the silica to the hafnia.", "check_against_measurements": "At this dose the method failed its check. With La, Al and Y, mean shifts from the blank were 0.37 V off, where predicting no shift gives 0.29, though the three came out in the measured order. From the stack with no layer, which wasn't the check's zero, they were 0.20 V off. The measured values were interpolated or scaled from other doses, and the other elements and quantities are unchecked at this one. No measured shift was compared for Hg.", "limits": "There is no silicon channel, gate metal or fixed charge, and the layer was put at the interface by hand. The potentials have no explicit long-range electrostatics. PET-MAD's energies favour large dipoles more than r²SCAN's do, so it probably exaggerates differences between layers. The slab's free faces can set its gap. The melt's height is fixed by an assumed volume for each oxide, which the added thickness mostly repeats.", "note": "This is one small glass. Its step scatters from glass to glass by 0.6 to 1.2 V, depending on the layer, so only the mean of many is a prediction. A state's shares are as the DFT code divides it among the atoms, and another division would give other shares.", "zero_of_the_shifts": "The blank only adds HfO₂ to HfO₂, which should shift nothing, yet its vacuum step lies 0.41 ± 0.05 V from that of the stack with no layer, for an unknown cause. So the zero of these shifts is unsure by about that much, and those from the blank were mostly more negative than the measured ones.", "left_out_of_the_mean_because": "the gap was under 0.2 eV", "r2SCAN": {"vacuum_step_hafnia_less_silica_eV": -1.485, "slab_gap_eV": 0.032, "highest_filled_state_shares": {"O": 0.8, "Si": 0.03, "Hf": 0.0, "Hg": 0.16}, "lowest_empty_state_shares": {"O": 0.93, "Si": 0.01, "Hf": 0.02, "Hg": 0.04}, "threshold_shift_V": -1.306, "largest_force_left_eV_per_angstrom": 0.396, "dopants": {"Hg": {"effective_coordination_number": 2.2, "oxygen_bond_angstrom": 2.061, "share_of_its_oxygens_on_Si": 0.5, "share_of_its_oxygens_on_Hf": 0.42}}, "Si_O_Si_bridges": 40, "oxygens_on_one_Si": 17, "O_O_bonds": 0}, "structure_from_the_learned_potentials": {"cell_angstrom": [10.5, 10.5, 30.0], "elements": "O O O O O O Si O O O O Si O Si O O O O O O Si Si O O O Si O O Si Si O O Si O O O Si Si O O O Si O Si O Si O O O O O Si Si Si O O Si Si O Si O Si O Si O O O Si O O O Si O Hf Hf O O Hf O Hf Hf O O Hf O O Hf O O O O O Hf Hf Hf O O O O O O Hf O Hf O O O Hf O Hf O Hf Hf Hf O O Hf O O O O O O Hf O O O O O O O O Hf O O O Hf Hf O O Hf Hf O O O Hg Hg O O O O O O Hg Hg Hg O O Hg O Hg Hg Hg O Hg Hg Hg O", "tags": "011100101001001010101011100101000010110010110100011001110010010011011101122211221122222221111111222122221222111221111121211112221121122121222111111111111111111111111111", "positions_angstrom": [[5.513, 0.102, 5.405], [9.444, 0.473, 9.467], [10.107, 5.129, 14.266], [5.638, 5.602, 12.756], [1.048, 9.253, 6.168], [4.401, 6.578, 8.293], [4.306, 3.481, 9.531], [0.268, 1.223, 5.364], [3.346, 1.07, 15.395], [9.171, 1.807, 7.35], [7.974, 6.078, 5.236], [2.502, 0.719, 14.079], [6.774, 4.021, 6.214], [9.333, 6.546, 7.977], [7.943, 2.132, 11.026], [2.059, 8.61, 8.482], [3.934, 7.518, 12.424], [5.366, 3.629, 8.296], [9.478, 6.476, 9.59], [2.837, 3.448, 8.855], [5.07, 7.712, 9.242], [8.251, 4.642, 6.014], [4.514, 4.731, 10.54], [8.301, 4.744, 11.274], [0.94, 1.04, 14.28], [6.03, 10.327, 8.419], [4.247, 4.987, 6.251], [6.727, 0.16, 9.849], [10.263, 1.562, 8.502], [2.524, 9.293, 9.858], [8.074, 7.434, 7.423], [4.642, 2.486, 5.997], [9.298, 1.867, 5.73], [9.106, 3.44, 5.292], [0.306, 5.379, 11.652], [2.879, 0.58, 5.904], [8.189, 0.607, 10.487], [0.363, 4.375, 13.045], [4.71, 0.629, 7.878], [7.489, 8.835, 5.309], [2.155, 1.688, 20.239], [4.408, 0.924, 6.288], [6.03, 0.927, 16.216], [3.259, 8.978, 12.38], [7.22, 0.104, 7.365], [5.508, 7.104, 12.137], [5.75, 8.758, 8.182], [9.016, 5.047, 7.404], [2.831, 7.26, 6.348], [2.614, 0.409, 10.079], [1.962, 8.826, 11.336], [1.318, 0.357, 6.284], [1.547, 7.996, 7.075], [3.63, 0.988, 11.256], [1.889, 4.146, 13.457], [2.936, 1.533, 12.646], [7.268, 7.373, 5.989], [4.265, 6.544, 6.671], [8.576, 10.209, 11.785], [5.257, 3.793, 6.683], [1.049, 0.831, 7.821], [8.337, 3.305, 12.042], [5.643, 7.14, 6.029], [7.098, 10.354, 5.754], [4.505, 2.132, 10.526], [3.996, 8.67, 9.918], [0.276, 7.023, 7.357], [5.696, 8.64, 19.243], [9.916, 3.118, 12.563], [10.398, 2.851, 9.394], [8.124, 0.929, 5.092], [9.307, 6.006, 11.137], [2.218, 7.216, 20.871], [0.467, 1.962, 24.478], [0.468, 7.217, 24.476], [5.72, 3.115, 24.899], [5.399, 10.392, 18.992], [6.872, 6.362, 17.679], [9.222, 8.367, 24.9], [9.219, 9.802, 23.372], [7.62, 6.187, 20.749], [9.352, 7.289, 21.127], [2.213, 8.365, 24.902], [7.467, 7.218, 24.481], [7.467, 0.713, 22.891], [3.967, 0.713, 22.889], [2.218, 4.551, 23.379], [5.718, 8.366, 24.908], [9.218, 5.924, 24.849], [5.718, 10.355, 21.41], [7.902, 6.152, 16.001], [2.167, 4.807, 21.334], [5.519, 3.643, 19.351], [0.498, 0.771, 20.808], [7.45, 0.485, 20.467], [5.888, 6.844, 19.781], [7.471, 3.439, 23.084], [3.968, 5.964, 22.894], [0.471, 5.956, 22.896], [5.754, 4.889, 21.248], [0.469, 3.43, 23.087], [3.967, 7.215, 24.48], [5.715, 0.675, 24.846], [2.217, 9.8, 23.371], [7.376, 3.382, 13.347], [0.468, 8.68, 23.078], [2.22, 5.922, 24.85], [5.719, 4.555, 23.375], [5.901, 8.14, 17.666], [8.973, 3.489, 19.362], [8.413, 6.98, 18.774], [5.717, 9.803, 23.376], [9.222, 4.553, 23.378], [2.121, 8.782, 19.488], [9.2, 9.99, 21.247], [0.461, 9.966, 19.322], [4.036, 6.282, 20.789], [7.119, 2.292, 19.542], [2.216, 3.112, 24.907], [9.48, 1.973, 20.52], [3.968, 3.438, 23.09], [9.189, 2.915, 17.451], [8.461, 10.376, 18.729], [9.324, 8.622, 19.552], [7.371, 4.784, 19.152], [9.217, 0.672, 24.844], [3.969, 8.686, 23.091], [0.467, 0.706, 22.892], [7.14, 8.849, 20.094], [9.097, 4.737, 21.182], [7.467, 5.965, 22.896], [3.846, 5.043, 19.27], [0.532, 6.014, 20.692], [9.218, 3.114, 24.904], [5.716, 5.924, 24.849], [4.763, 2.458, 20.758], [7.468, 1.969, 24.474], [4.05, 0.712, 20.63], [7.467, 8.687, 23.09], [2.216, 0.67, 24.843], [3.967, 1.965, 24.475], [4.278, 0.715, 17.194], [2.279, 9.945, 21.226], [2.986, 9.889, 18.041], [8.96, 7.204, 12.118], [7.292, 9.557, 13.916], [3.743, 5.78, 16.893], [0.144, 8.313, 15.551], [5.909, 7.198, 10.537], [4.208, 2.377, 18.193], [4.176, 8.353, 19.929], [0.245, 4.596, 19.202], [5.568, 4.822, 17.362], [9.641, 4.06, 15.924], [10.147, 0.386, 12.907], [1.71, 7.16, 16.138], [4.345, 10.141, 11.88], [0.556, 7.475, 19.082], [6.591, 2.152, 14.752], [6.356, 8.038, 13.117], [6.828, 5.753, 14.383], [3.411, 4.475, 12.194], [1.342, 4.273, 9.959], [8.465, 0.436, 14.758], [8.465, 0.284, 16.784], [2.195, 3.551, 19.24], [9.862, 7.691, 13.853], [2.697, 9.579, 13.77]]}, "structure_after_r2SCAN": {"cell_angstrom": [10.5, 10.5, 30.0], "elements": "O O O O O O Si O O O O Si O Si O O O O O O Si Si O O O Si O O Si Si O O Si O O O Si Si O O O Si O Si O Si O O O O O Si Si Si O O Si Si O Si O Si O Si O O O Si O O O Si O Hf Hf O O Hf O Hf Hf O O Hf O O Hf O O O O O Hf Hf Hf O O O O O O Hf O Hf O O O Hf O Hf O Hf Hf Hf O O Hf O O O O O O Hf O O O O O O O O Hf O O O Hf Hf O O Hf Hf O O O Hg Hg O O O O O O Hg Hg Hg O O Hg O Hg Hg Hg O Hg Hg Hg O", "tags": "011100101001001010101011100101000010110010110100011001110010010011011101122211221122222221111111222122221222111221111121211112221121122121222111111111111111111111111111", "positions_angstrom": [[5.513, 0.102, 5.405], [9.42, 0.513, 9.475], [10.067, 5.25, 14.087], [5.512, 5.638, 12.79], [1.048, 9.253, 6.168], [4.401, 6.578, 8.293], [4.316, 3.493, 9.526], [0.268, 1.223, 5.364], [3.261, 1.371, 15.224], [9.171, 1.807, 7.35], [7.974, 6.078, 5.236], [2.404, 0.876, 13.968], [6.774, 4.021, 6.214], [9.333, 6.546, 7.977], [7.907, 2.264, 10.893], [2.059, 8.61, 8.482], [3.896, 7.626, 12.489], [5.366, 3.629, 8.296], [9.462, 6.546, 9.579], [2.837, 3.448, 8.855], [5.056, 7.722, 9.238], [8.251, 4.642, 6.014], [4.508, 4.743, 10.534], [8.267, 4.89, 11.286], [0.845, 1.167, 14.208], [6.03, 10.327, 8.419], [4.247, 4.987, 6.251], [6.685, 0.207, 9.847], [10.263, 1.562, 8.502], [2.526, 9.314, 9.836], [8.074, 7.434, 7.423], [4.642, 2.486, 5.997], [9.298, 1.867, 5.73], [9.106, 3.44, 5.292], [0.318, 5.41, 11.54], [2.879, 0.58, 5.904], [8.134, 0.704, 10.445], [0.337, 4.422, 12.932], [4.71, 0.629, 7.878], [7.489, 8.835, 5.309], [2.403, 2.002, 19.948], [4.408, 0.924, 6.288], [5.904, 0.899, 15.98], [3.212, 9.076, 12.384], [7.22, 0.104, 7.365], [5.435, 7.136, 12.145], [5.75, 8.758, 8.182], [9.016, 5.047, 7.404], [2.831, 7.26, 6.348], [2.619, 0.432, 10.001], [1.942, 8.895, 11.321], [1.318, 0.357, 6.284], [1.547, 7.996, 7.075], [3.591, 1.036, 11.184], [1.832, 4.141, 13.403], [2.818, 1.611, 12.511], [7.268, 7.373, 5.989], [4.265, 6.544, 6.671], [8.471, 10.346, 11.776], [5.257, 3.793, 6.683], [1.049, 0.831, 7.821], [8.292, 3.402, 11.955], [5.643, 7.14, 6.029], [7.098, 10.354, 5.754], [4.521, 2.15, 10.498], [3.995, 8.689, 9.928], [0.276, 7.023, 7.357], [5.777, 8.978, 19.022], [9.861, 3.184, 12.472], [10.469, 2.833, 9.424], [8.124, 0.929, 5.092], [9.321, 6.114, 11.126], [2.39, 7.522, 20.688], [0.752, 2.229, 24.246], [0.753, 7.484, 24.244], [6.005, 3.382, 24.667], [5.159, 10.617, 18.779], [7.14, 6.616, 17.381], [9.506, 8.633, 24.668], [9.503, 10.069, 23.14], [7.848, 6.4, 20.558], [9.571, 7.547, 20.92], [2.497, 8.631, 24.67], [7.752, 7.485, 24.249], [7.752, 0.98, 22.659], [4.252, 0.979, 22.657], [2.502, 4.818, 23.147], [6.003, 8.633, 24.676], [9.503, 6.191, 24.617], [5.996, 10.602, 21.121], [8.137, 6.436, 15.722], [2.464, 5.075, 21.047], [5.718, 3.948, 19.075], [0.818, 1.044, 20.576], [7.805, 0.911, 20.436], [6.248, 7.582, 20.094], [7.756, 3.706, 22.852], [4.252, 6.231, 22.662], [0.756, 6.222, 22.664], [6.053, 5.187, 20.968], [0.754, 3.696, 22.855], [4.252, 7.482, 24.248], [6.0, 0.942, 24.614], [2.501, 10.066, 23.139], [7.311, 3.444, 13.247], [0.752, 8.946, 22.846], [2.505, 6.189, 24.618], [6.004, 4.822, 23.143], [6.081, 8.315, 17.54], [9.198, 3.734, 19.171], [8.529, 7.353, 18.598], [6.002, 10.07, 23.144], [9.506, 4.82, 23.146], [2.302, 9.001, 19.155], [9.476, 10.246, 21.022], [0.682, 10.246, 19.08], [4.232, 6.602, 20.599], [7.364, 2.574, 19.374], [2.5, 3.378, 24.675], [9.715, 2.209, 20.333], [4.253, 3.704, 22.858], [9.385, 3.048, 17.304], [8.752, 10.651, 18.515], [9.608, 8.841, 19.388], [7.603, 5.093, 18.877], [9.501, 0.939, 24.612], [4.253, 8.953, 22.859], [0.752, 0.972, 22.66], [7.348, 9.565, 19.538], [9.394, 4.979, 20.937], [7.751, 6.232, 22.664], [4.227, 5.432, 19.045], [0.818, 6.215, 20.495], [9.503, 3.381, 24.672], [6.001, 6.191, 24.617], [4.973, 2.795, 20.481], [7.753, 2.236, 24.242], [4.235, 1.056, 20.495], [7.752, 8.953, 22.858], [2.501, 0.937, 24.611], [4.251, 2.232, 24.243], [4.197, 0.946, 16.962], [2.546, 10.221, 20.958], [2.989, 9.905, 17.507], [9.079, 7.335, 12.096], [7.226, 9.608, 13.84], [3.97, 6.1, 16.603], [0.132, 8.51, 15.575], [5.853, 7.191, 10.553], [4.263, 2.751, 17.864], [4.257, 8.44, 19.489], [0.534, 4.77, 18.973], [5.82, 5.092, 17.067], [9.758, 4.166, 15.746], [10.079, 0.493, 12.831], [1.889, 7.514, 16.01], [4.304, 10.222, 11.872], [0.757, 7.687, 18.845], [6.472, 2.189, 14.566], [6.388, 8.023, 13.068], [6.899, 5.796, 14.268], [3.383, 4.486, 12.176], [1.373, 4.347, 9.903], [8.368, 0.572, 14.611], [8.569, 0.43, 16.58], [2.441, 3.84, 18.633], [9.912, 7.856, 13.858], [2.632, 9.726, 13.749]]}, "run_times": ["melt and quench of 2 cells with the learned potential PET-MAD, 64 runs (168 atoms): 2,185 to 7,542 s each on 4 vCPUs (AMD EPYC, Intel Xeon).", "r²SCAN relaxation, 117 runs (168 atoms): 182 to 1,627 s each on 16 vCPUs (AMD EPYC, Intel Xeon).", "HSE06 single point, 3 runs (168 atoms): 560 to 1,955 s each on 16 vCPUs (AMD EPYC, Intel Xeon)."]}